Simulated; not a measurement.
{"formula": "BaB12H12", "space_group": "P31c", "property": "Bader charges", "method": {"name": "r²SCAN, with Bader's analysis of the density", "program": "our DFT code", "known_error": "In our tests on over 100 crystals, our DFT code's and VASP's mean charges of an element differed by 0.01 e in the median, and by about 0.3 e at most, in perchlorates, where our DFT code's match a calculation with all the electrons."}, "notes": ["A Bader charge is not an oxidation state: in a salt it's usually smaller, and in an alloy it also counts how the atoms share the space.", "Our own script averages the atoms' charges, and gives any maximum of the density on a bond between two like atoms of a non-metal or metalloid to those atoms.", "The remaining notes are on the crystal's structure and ground state.", "The gap in r²SCAN is typically 20 to 30% too narrow, by our tests."], "values": {"mean_charges_e": {"Ba": 1.62, "B": 0.5, "H": -0.64}, "mean_basin_volumes_Å3": {"Ba": 25.8, "B": 6.6, "H": 11.2}}, "structure": {"cell": {"a": 7.292, "c": 11.776}, "sites": [["Ba", "2b", "1/3", "2/3", -0.0003], ["B", "6c", 0.0848, 0.4711, 0.3477], ["B", "6c", 0.1365, 0.7194, 0.4023], ["B", "6c", 0.1797, 0.5448, 0.4887], ["B", "6c", 0.2121, 0.6998, 0.2613], ["H", "6c", 0.0016, 0.7596, 0.9223], ["H", "6c", 0.0739, 0.4586, 0.5706], ["H", "6c", 0.0902, 0.4223, 0.8249], ["H", "6c", 0.1243, 0.7243, 0.1816]], "relaxed_in": "r²SCAN", "starting_structure": "a calculated one from the Materials Project"}, "ground_state": {"method": "r²SCAN", "program": "our DFT code", "energy_above_hull_meV_per_atom": 0, "magnetic_order": "none"}, "notes_on_the_results": {"notes": ["The basins leave out 12% of the cell, where the density is under 0.001 electrons per bohr³."]}, "run_times": {"this_property": ["Our DFT code, r²SCAN single point with Bader charges (50 atoms, 81 k-points): 23 s on 16 vCPUs (AMD EPYC)."]}}